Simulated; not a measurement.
{"material": "amorphous Si₅₉Mg₂₈Zr₈Y₅ oxynitride with 15% N", "nominal_atomic_percent": {"Mg": 10.87, "N": 9.18, "O": 52.01, "Si": 22.9, "Y": 1.94, "Zr": 3.1}, "how_its_cells_were_made": "The learned potential PET-MAD-S 1.6 cooled 6 melts of about 101 atoms (starting temperature 3600 to 4300 K) at 79 to 95 K/ps, with its pressure corrected to DFT's, to 45% of their starting temperature, and then to 300 K in a few ps. VASP, in r²SCAN+rVV10 without spin, then relaxed each glass's atoms and volume at 0 K. Springs kept the hot anions from pairing. So fast a quench leaves more disorder than a real glass has, and the composition may really crystallise or unmix.", "cell": "Number 4 of 6. One cell's values scatter about the glass's.", "atoms_in_the_cell": {"Mg": 11, "N": 9, "O": 53, "Si": 23, "Y": 1, "Zr": 4}, "structure": {"method": "A learned potential's quench, last relaxed in r²SCAN+rVV10 by our DFT code.", "cubic_cell_side_angstrom": 10.694, "positions_angstrom": {"Mg": [[7.79, 0.18, 3.86], [0.78, 4.15, 4.6], [5.39, 0.08, 7.12], [5.15, 5.46, 4.3], [3.98, 3.2, 5.79], [8.86, 3.42, 3.52], [7.42, 6.72, 2.7], [7.21, 8.65, 8.24], [1.88, 9.45, 2.28], [8.96, 6.41, 9.1], [9.77, 9.06, 10.56]], "N": [[4.15, 7.27, 4.31], [4.28, 6.42, 8.56], [3.38, 9.24, 9.53], [9.7, 10.22, 4.11], [0.8, 9.82, 8.31], [2.22, 2.37, 1.8], [0.31, 6.89, 8.46], [5.62, 5.55, 2.29], [0.98, 8.17, 3.79]], "O": [[6.04, 10.09, 4.24], [9.14, 8.52, 8.65], [2.4, 2.92, 4.62], [7.37, 8.42, 6.25], [4.89, 0.71, 8.91], [0.96, 9.3, 0.39], [5.19, 8.78, 7.59], [0.1, 4.15, 1.86], [9.52, 4.36, 5.07], [3.35, 2.74, 9.96], [8.62, 5.21, 2.56], [8.94, 0.1, 10.08], [4.07, 1.31, 3.59], [1.55, 1.87, 7.89], [6.3, 8.39, 2.33], [5.04, 7.2, 0.19], [7.63, 2.06, 4.46], [1.89, 0.73, 10.11], [10.5, 8.48, 6.2], [10.62, 6.7, 1.68], [2.8, 7.93, 7.0], [3.83, 9.54, 2.74], [6.72, 6.6, 4.71], [4.04, 10.05, 5.48], [4.35, 3.8, 7.67], [5.83, 4.7, 10.28], [1.67, 5.65, 3.59], [6.03, 9.68, 10.58], [0.94, 5.65, 6.07], [7.74, 2.08, 9.39], [2.05, 4.77, 8.22], [3.53, 5.37, 6.01], [10.08, 1.77, 1.36], [7.45, 0.08, 1.81], [4.78, 3.1, 1.35], [7.29, 10.61, 7.88], [6.97, 6.81, 9.05], [2.46, 7.41, 1.75], [0.79, 3.05, 10.26], [8.48, 6.1, 6.7], [5.64, 3.75, 4.9], [10.06, 4.42, 7.74], [7.63, 3.56, 6.74], [10.49, 2.27, 3.99], [9.02, 7.56, 4.33], [4.18, 0.64, 0.68], [9.19, 5.29, 10.62], [1.57, 0.48, 3.5], [8.27, 8.37, 0.82], [5.71, 1.87, 6.53], [9.69, 1.12, 7.74], [0.75, 0.56, 5.89], [7.25, 3.23, 1.34]], "Si": [[5.6, 6.28, 9.71], [10.24, 8.68, 4.57], [0.13, 0.75, 4.38], [8.01, 7.13, 5.54], [1.88, 2.2, 9.42], [1.75, 9.84, 9.77], [4.61, 10.37, 10.12], [3.61, 2.17, 0.81], [6.7, 2.77, 5.59], [0.65, 2.8, 1.18], [3.53, 5.19, 7.65], [9.73, 5.35, 1.39], [5.93, 4.26, 1.27], [8.41, 0.73, 8.66], [2.52, 1.84, 3.43], [8.95, 4.52, 6.53], [1.2, 6.88, 2.64], [7.02, 9.28, 1.18], [4.45, 10.45, 3.93], [0.67, 5.49, 7.68], [0.52, 0.62, 7.46], [3.82, 8.09, 8.26], [10.58, 8.37, 7.84]], "Y": [[5.69, 2.75, 8.83]], "Zr": [[8.26, 1.6, 0.68], [4.46, 7.39, 2.1], [2.28, 7.02, 5.26], [5.38, 8.38, 5.44]]}}, "density": {"method": "The volume that VASP's r²SCAN+rVV10 gave after the learned potential's quench.", "known_error": "It was 4% from the measured density (root mean square) in 45 oxide glasses and dense films.", "g_per_cm3": 3.18}, "thermal_conductivity": {"method": "Calculated by the harmonic theory of Allen and Feldman, in r²SCAN+rVV10 without spin, by our plane-wave PAW DFT code. That relaxed the cell's atoms again at its volume, to 0.003 eV/Å, and found its force constants by perturbation theory, at 500 eV and Γ. They were interpolated to 4×4×4 wavevectors, with the long-ranged forces of the Born charges. A mode's diffusivity sums its couplings to the others by the heat flux, and we gave that sum's delta function a Gaussian's standard deviation of 1.4 meV, which is four spacings of the lower half of the modes. The modes have Bose–Einstein statistics, and the structure is frozen at every temperature. Anharmonicity, the long free paths of sound waves, any electrons' heat and a film's interfaces are left out.", "known_error": "It usually reads low, and it failed its check on films. For about 55 bulk oxide glasses at room temperature, it gave a median 0.8 of the measured value, and 0.65 to 1.1 for eight in ten. About a quarter of those were measured as diffusivities, which we multiplied by our own heat capacities. For 19 oxide and nitride films the median was 0.8 too, but that range was 0.5 to 1.6, and it predicted the changes between one laboratory's films no better than assuming none. In–Zn and In–Ga–Zn oxides read 0.45 to 0.75, and no oxide of Hf or Zr could be checked. Other temperatures are nearly unchecked, and the cold values can be much lower still, as Si₃N₄'s was at 100 K.", "at_300_k_w_per_m_k": 0.995, "along_x_y_and_z_at_300_k_w_per_m_k": [1.08, 0.999, 0.907], "by_temperature_w_per_m_k": {"100 K": 0.462, "150 K": 0.668, "200 K": 0.814, "250 K": 0.918, "300 K": 0.995, "400 K": 1.1, "500 K": 1.16, "600 K": 1.2}}, "dielectric_response": {"method": "Perturbation theory in r²SCAN+rVV10 by our DFT code, on a shifted 2×2×2 mesh, with the ions' part from the harmonic modes at Γ. One soft mode can dominate that part in a cell.", "known_error": "These weren't themselves checked against measurements. In 356 oxide cells both constants were a median 2% above those of a method in VASP, whose static constant erred by about 25% against measured oxides. That one was 1.6 to 1.8 times too high for five of nine films with much La or Zr, and only 0.4 to 0.6 of the four highest measured constants, those of Nb₂O₅, SrTa₂O₆, LaLuO₃ and a bismuth borate.", "electronic_dielectric_constant": 3.0, "static_dielectric_constant": 8.75, "mean_born_charges_e": {"Mg": 2.1, "N": -2.25, "O": -1.86, "Si": 3.22, "Y": 3.86, "Zr": 4.43}}, "run_times": ["r²SCAN+rVV10 relaxation, perturbation theory with a field and Allen–Feldman sums in our DFT code (101 atoms): 485 s on 16 vCPUs (AMD EPYC)."]}